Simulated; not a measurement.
{"formula": "CaYAgS3", "space_group": "C2/m", "property": "electric field gradients and quadrupole couplings", "method": {"name": "r²SCAN", "program": "dft", "known_error": "In our tests on 74 crystals, 83 quadrupole couplings of various elements lay typically 10% from the measured ones, and within 25% four times in five, though small ones can be far off."}, "notes": ["The gradients are for atoms at rest. Vzz is the tensor's principal value of largest size. A coupling is the size of eQVzz/h, for the isotope's tabulated quadrupole moment Q (Stone, IAEA, INDC(NDS)-0833, 2021). A site's number counts its element's sites in the structure's order.", "The remaining notes are on the crystal's structure and ground state.", "r²SCAN puts Cu's and Ag's filled d levels too high, so such a compound's gap is typically 0.6 to 1.1 eV too narrow, and can close."], "caution": "Some of these results are doubtful; see the notes after them.", "structure": {"cell": {"a": 17.176, "b": 3.88, "c": 8.197, "beta": 103.94}, "sites": [["Ag", "4i", 0.0249, 0, 0.7146], ["Ca", "4i", 0.369, 0, 0.9288], ["Y", "4i", 0.3348, 0, 0.4094], ["S", "2a", 0, 0, 0], ["S", "2d", 0, 0.5, 0.5], ["S", "4i", 0.1711, 0, 0.3538], ["S", "4i", 0.1826, 0, 0.8327]], "relaxed_in": "r²SCAN", "starting_structure": "a calculated one from the Open Quantum Materials Database"}, "values": {"sites": {"Ag": {"Vzz_1e21_V_per_m2": -6.99, "asymmetry": 0.04}, "Ca": {"Vzz_1e21_V_per_m2": 1.08, "asymmetry": 0.45, "isotope": "43Ca", "quadrupole_coupling_size_MHz": 1.06, "highest_NQR_line_MHz": 0.223}, "Y": {"Vzz_1e21_V_per_m2": -0.78, "asymmetry": 0.84}, "S1": {"Vzz_1e21_V_per_m2": 7.27, "asymmetry": 0.08, "Vzz_axis": "towards a neighbouring Ag", "isotope": "33S", "quadrupole_coupling_size_MHz": 12.2, "highest_NQR_line_MHz": 6.11}, "S2": {"Vzz_1e21_V_per_m2": -5.75, "asymmetry": 0.15, "Vzz_axis": "along a", "isotope": "33S", "quadrupole_coupling_size_MHz": 9.65, "highest_NQR_line_MHz": 4.85}, "S3": {"Vzz_1e21_V_per_m2": -1.57, "asymmetry": 0.47, "Vzz_axis": "towards a neighbouring Y", "isotope": "33S", "quadrupole_coupling_size_MHz": 2.63, "highest_NQR_line_MHz": 1.37}, "S4": {"Vzz_1e21_V_per_m2": 3.1, "asymmetry": 0.14, "Vzz_axis": "towards a neighbouring Ag", "isotope": "33S", "quadrupole_coupling_size_MHz": 5.2, "highest_NQR_line_MHz": 2.61}}}, "ground_state": {"method": "r²SCAN", "program": "dft", "energy_above_hull_meV_per_atom": 45, "magnetic_order": "none"}, "notes_on_the_results": {"notes": ["By Löwdin's projections, S1's p orbital along the axis of Vzz holds 1.60 electrons, and the two across it 1.71 each on average; S2's p orbital along the axis of Vzz holds 1.68 electrons, and the two across it 1.64 each on average; S4's p orbital along the axis of Vzz holds 1.62 electrons, and the two across it 1.64 each on average. These counts move charge from anions to cations, so they compare only between sites with like neighbours, and to about 0.03 electron. In our tests an imbalance of under 0.2 electron followed the gradient poorly.", "Where the asymmetry is near 1, Vzz's sign and axis say little."]}, "run_times": {"this_property": ["r²SCAN single point with electric field gradients (12 atoms, 160 k-points): 19 s on 4 vCPUs (AMD EPYC).", "r²SCAN single point (12 atoms, 160 k-points): 35 s on 4 vCPUs (AMD EPYC).", "Together these used 3.6 vCPU-minutes."]}}